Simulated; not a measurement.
{"formula": "TaNb14Sb", "space_group": "P4/mmm", "property": "optical response and colour of a metal", "method": {"name": "r²SCAN", "program": "dft", "known_error": "In our tests on 21 metals, its reflectance near 633 nm missed the measured one by 4 percentage points in the median, but by 19 to 28 in copper, TiN and AuAl₂, and in an earlier test by 38 in VN."}, "notes": ["The spectrum is that of independent particles, without local fields or spin–orbit coupling. The free electrons' damping isn't calculated, but taken as 0.1 eV. The transitions between bands are smeared by 0.1 eV, and their lifetimes, which would smooth peaks and dips, are left out.", "A reflectance is a flat surface's at normal incidence, and the colour is that of its mirror reflection in daylight. They and ε are means over polarisations. The film is free-standing and has that mean ε, and the sunlight is AM1.5G. The sphere is far smaller than the wavelength, and a value for a range is a mean over photon energy.", "The lowest plasmon is taken as the first energy at which ε₁ rises through zero with an ε₂ under 2, or under 5 if that zero is sharp. The strongest peak of energy loss can lie far higher. Over 8 eV ε₁ often grazes zero, so the plasmon can be many eV wide, and another zero could have counted. Its energy hasn't been tested against measurement."], "structure": {"cell": {"a": 6.634, "c": 6.641}, "sites": [["Ta", "1a", 0, 0, 0], ["Nb", "1b", 0, 0, 0.5], ["Nb", "1d", 0.5, 0.5, 0.5], ["Nb", "2e", 0, 0.5, 0.5], ["Nb", "2f", 0, 0.5, 0], ["Nb", "8r", 0.2456, 0.2456, 0.2552], ["Sb", "1c", 0.5, 0.5, 0]], "relaxed_in": "r²SCAN", "starting_structure": "a calculated one from the Alexandria database"}, "values": {"unscreened_plasma_energy_of_free_electrons_eV": 5.32, "polarisation_of_plasmon_and_onset": "none, as they are those of the mean ε", "lowest_plasmon_eV": 21.07, "interband_onset_eV": null, "reflectance_percent": {"450 nm": 54, "550 nm": 53, "633 nm": 60, "650 nm": 61}, "permittivity_at_633_nm": {"ε1": -6.1, "ε2": 20}, "interband_ε2": {"0.5 eV": 96, "0.75 eV": 78, "1 eV": 48, "1.25 eV": 35, "1.5 eV": 26, "2 eV": 19, "3 eV": 20, "5 eV": 17}, "plasmonic_quality_−ε1/ε2_at_633_nm": 0.3, "colour_CIELAB": {"L*": 79, "a*": 4, "b*": 1, "C*": 4}, "sunlight_absorbed_by_an_opaque_piece_percent": 34, "daylight_through_a_10_nm_film_percent": 23, "width_of_hyperbolic_range_eV": 0.0, "absorption_of_a_small_sphere_in_water_um2_per_um3": {"400 to 700 nm": 13, "700 to 1350 nm": 3.9}, "mean_interband_ε2_from_800_to_2500_nm": 53}, "ground_state": {"method": "r²SCAN", "program": "dft", "energy_above_hull_meV_per_atom": 48, "magnetic_order": "none"}, "notes_on_the_results": {"notes": ["The mean ε₁ first rises through zero at 2.30 eV, but with an ε₂ of 19 that is too damped to count as a plasmon. The lowest zero that is sharp, or has little loss, is the plasmon at 21.07 eV.", "Up to 8 eV, the mean ε₂ of the transitions between bands has a local peak of 21 at 4.6 eV. It is already over 1 at 0.3 eV, the lowest energy that is looked at, so no onset is given. A clear window, in which it stays under 1 just above the plasmon, is looked for only where the plasmon lies under 5 eV.", "The absorption of a small sphere of it in water has no strong, clear peak between 0.5 and 5 eV, but rises to 30 μm² per μm³ by 5 eV. The sphere's plasmon needs ε₁ near −3.5 and a small ε₂.", "From 4.48 eV to 4.56 eV, ε₁ is negative for one polarisation and positive for another. But to count as hyperbolic it has to be larger in size than ε₂ in both, and no such range is 0.05 eV wide. Within that stretch it comes nearest at 4.51 eV, where ε is −0.73 + 21i across c and 0.52 + 20i along c."]}, "run_times": {"this_property": ["r²SCAN single point with independent-particle optics (16 atoms, 200 k-points, 100-point k-mesh for the optics, 271 bands, k·p interpolation between the k-points): 4.0 min on 4 vCPUs (Intel Xeon)."]}}